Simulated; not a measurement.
{"material": "Hf0.5Zr0.5O2 with Ti on 6.25% of the cation sites, as a (111) film at +1% biaxial strain", "series": ["Hf0.5Zr0.5O2 with 2 X on cation sites, in a cell of 32 formula units, as a (111) film at +1% strain: the element X changes", "Hf0.5Zr0.5O2 with 2 Ti on cation sites, in a cell of 32 formula units, as a (111) film: the strain changes", "Fluorite oxides with 2 Ti on cation sites, in a cell of 32 formula units, as a (111) film at +1% strain: the host changes"], "method": "Plane-wave PAW DFT in our DFT code, with static nuclei, in a neutral periodic cell of 32 formula units, Hf15Zr15Ti2O64. Structures were searched with the learned potential PET-MAD, which also proposed the steps, and relaxed on r²SCAN+rVV10's forces at the k-point (¼, ¼, ¼). Values in r²SCAN, PBEsol and LDA are each relaxed again in that functional, on its own lattice, and HSE06's are single points on the r²SCAN+rVV10 structures. Energies, gaps and charges are taken on four k-points that include Γ, after a search for lower electronic states, which also tries spin in the main method, and in the others if the gap is narrow. A gap is between the last filled and the first empty level there, a defect's included. The smooth cutoff is centred at 570 eV, or 510 eV in HSE06. The film is a bulk cell with no surfaces, whose plane is held at this strain from the same composition's stress-free polar phase (positive is tensile). It can stretch and shear out of that plane. The polar phase's long axis is a, its polar and spacer layers alternate along b, and its polar axis is c. Space groups are those of the pure oxides. The starting state was tested for a plateau by relaxing its atoms further, towards 0.001 eV/Å, and then its cell if they moved, and any fall of over 0.5 meV per formula unit was kept. The reversed states and any minimum on a route weren't tested so. The cations are in one fixed quasi-random arrangement. Coordinations are Hoppe's effective ones, with their weighted bond lengths. The dopants' and vacancies' sites aren't searched again in the reversed state, so it can differ in energy. Uniform reversal is a climbing elastic band on which the rows of anions along c are held in step, as is the ions' net shift along a and b. The atoms are otherwise free. A barrier is its top over the starting state. That top wasn't tested for a second unstable direction, so a lower way may lie beside it. The polarisation is half the charge that a reversal moves along c, by Berry phases. Those phases, and the images' and the reversed state's energies, are at (¼, ¼, ¼). The steepest slope is the field along c at which the band's own path would run downhill throughout. Nothing is relaxed in a field, so it only estimates the intrinsic coercive field. Real films switch by nuclei and moving walls, at lower fields. The free path holds no atoms, and its barrier depends on the cell's size. It was searched with PET-MAD, on which its way between the saddles rests. The other methods have only the saddle that is highest in the main one.", "known_errors": ["The checks against measurements give mean differences, for r²SCAN+rVV10 unless another method is named. Our marks were set beforehand. A value's is in brackets, and changes between compositions or stresses have to be within 50% of their size, with 80% going the right way.", "The polarisation by the tetragonal route, against spontaneous ones inferred from Y-doped HfO2 films: 12% off on 3 values (mark 20%). This met our marks.", "That polarisation, against √3 times the remanent one of (111) HfO2 films with Ce, Y or Zr: 2.1 times as large on 5 values (mark 20%); the changes are 46% off; 2 of 2 go the right way. This missed our marks. A remanent value counts only the part of a film that is polar and switches.", "The steepest slope of a uniform reversal's energy against its polarisation, on the route where it's least, against the coercive fields along c of (111) HfO2 films with Ce, Y or Zr: 7.7 times as large on 5 values (mark 50%). This missed our marks. Films switch by nuclei and moving walls.", "Barriers have no measured values. Other dopants weren't checked, nor the effects of vacancies or strain.", "VASP's r²SCAN+rVV10 differs by 4% on 22 barriers (of 74 meV per formula unit on average).", "In undoped crystals, on 24 barriers (of 106 meV per formula unit on average), the differences from the RPA are 5% for r²SCAN+rVV10, 7% for r²SCAN, 5% for PBEsol, 9% for LDA and 12% for HSE06.", "The free path is searched twice, the second time harder, and the lower sound one is kept. ", "Our DFT code warns that the Berry phases' mesh is coarse, but 2×2×4 k-points changed 15 polarisations by 0.3% at most.", "Another quasi-random arrangement of the dopants changed 48 uniform barriers by 11% on average, and 37 meV per formula unit at most."], "starting_state": {"r²SCAN+rVV10": {"a_b_c_A": [5.275, 5.036, 5.062], "angles_deg": [90.8, 90.6, 90.6], "volume_per_cation_site_A3": 33.62, "by_element": {"Ti": {"coordination": 5.6, "bond_A": 1.996, "bader_charge_e": 2.36}, "Hf": {"coordination": 6.7, "bond_A": 2.133, "bader_charge_e": 2.73}, "Zr": {"coordination": 6.7, "bond_A": 2.147, "bader_charge_e": 2.69}, "O": {"coordination": 3.3, "bond_A": 2.128, "bader_charge_e": -1.34}}, "mean_anion_shifts_from_fluorite_A": {"tetragonal_along_a": 0.369, "polar_along_c": 0.266, "antipolar_along_c": 0.273}, "mean_stress_in_the_plane_GPa": 3.0}, "gap_eV": {"r²SCAN+rVV10": 3.39, "HSE06": 4.67}}, "uniform_reversal": {"by the tetragonal structure": {"motion": "The threefold oxygens go back through their fluorite sites, and the same layers end polar.", "polarisation_uC_per_cm2": {"r²SCAN+rVV10": 50.1, "r²SCAN": 46.9, "PBEsol": 51.0, "LDA": 54.6}, "steepest_slope_as_a_field_there_and_back_MV_per_cm": {"r²SCAN+rVV10": [10.0, 15.3], "r²SCAN": [8.9, 15.2], "PBEsol": [10.0, 16.0], "LDA": [11.1, 15.3]}, "r²SCAN+rVV10": {"tetragonal_minimum": "yes", "polarisation_normal_to_the_film_uC_per_cm2": 28.9, "anions'_mean_travel_against_the_cations_A": 0.538, "effective_charge_of_an_anion_over_that_travel_e": -1.95, "images": {"charge_switched_uC_per_cm2": [0.0, 7.2, 14.4, 22.0, 31.1, 40.1, 50.9, 61.4, 73.3, 79.2, 86.3, 93.2, 100.1], "largest_force_left_eV_per_A": 0.03}}, "top": {"r²SCAN+rVV10": {"a_b_c_A": [5.24, 5.062, 5.067], "angles_deg": [90.4, 91.0, 90.7], "volume_per_cation_site_A3": 33.59, "by_element": {"Ti": {"coordination": 4.4, "bond_A": 1.915, "bader_charge_e": 2.34}, "Hf": {"coordination": 6.1, "bond_A": 2.112, "bader_charge_e": 2.73}, "Zr": {"coordination": 6.4, "bond_A": 2.138, "bader_charge_e": 2.7}, "O": {"coordination": 3.0, "bond_A": 2.109, "bader_charge_e": -1.34}}, "mean_anion_shifts_from_fluorite_A": {"tetragonal_along_a": 0.328, "polar_along_c": -0.122, "antipolar_along_c": -0.082}, "mean_stress_in_the_plane_GPa": 0.8}, "gap_eV": {"r²SCAN+rVV10": 3.61, "HSE06": 4.89}}}, "with the layers changing roles": {"motion": "The spacer layers turn polar as the polar ones turn into spacers. Halfway is the Pbcn structure, or the tetragonal one where the antipolar shift vanishes.", "HSE06_along_the_band": {"about": "The r²SCAN+rVV10 top is image 7, where the start is 0. HSE06 was run on each inner image whose r²SCAN+rVV10 energy over the start is positive and exceeds 80% of HSE06's at that top, and its highest counts as its top. Its own path wasn't relaxed."}, "another_way": "In r²SCAN+rVV10 this band keeps an antipolar shift halfway, as the Pbcn structure does. A second band to the same state, begun by the tetragonal structure, has a barrier of 50.0 meV per formula unit. So this route's other values aren't for the lowest way to that state. It's also under the other routes' barriers to reversal.", "polarisation_uC_per_cm2": {"r²SCAN+rVV10": 49.3, "r²SCAN": 45.9, "PBEsol": 50.3, "LDA": 54.3}, "steepest_slope_as_a_field_there_and_back_MV_per_cm": {"r²SCAN+rVV10": [11.6, 11.8], "r²SCAN": [8.4, 8.6], "PBEsol": [11.6, 11.7]}, "no_field": "In LDA the band takes another way, or is too irregular for one.", "antipolar_shift_near_halfway_A": {"r²SCAN+rVV10": 0.3, "r²SCAN": 0.32, "PBEsol": 0.29, "LDA": 0.01}, "r²SCAN+rVV10": {"polarisation_normal_to_the_film_uC_per_cm2": 28.5, "anions'_mean_travel_against_the_cations_A": 0.531, "effective_charge_of_an_anion_over_that_travel_e": -1.95, "images": {"charge_switched_uC_per_cm2": [0.0, 7.8, 16.7, 26.0, 34.4, 41.8, 48.6, 55.2, 63.7, 72.1, 81.5, 90.6, 98.6], "largest_force_left_eV_per_A": 0.03}}, "top": {"r²SCAN+rVV10": {"a_b_c_A": [5.487, 4.991, 5.144], "angles_deg": [90.4, 87.4, 88.7], "volume_per_cation_site_A3": 35.17, "by_element": {"Ti": {"coordination": 5.4, "bond_A": 1.959, "bader_charge_e": 2.37}, "Hf": {"coordination": 5.8, "bond_A": 2.086, "bader_charge_e": 2.73}, "Zr": {"coordination": 5.8, "bond_A": 2.101, "bader_charge_e": 2.7}, "O": {"coordination": 2.9, "bond_A": 2.084, "bader_charge_e": -1.35}}, "mean_anion_shifts_from_fluorite_A": {"tetragonal_along_a": 0.473, "polar_along_c": -0.035, "antipolar_along_c": 0.29}, "mean_stress_in_the_plane_GPa": 0.3}, "gap_eV": {"r²SCAN+rVV10": 3.83, "HSE06": 5.13}}}, "across the cation planes": {"motion": "The threefold oxygens go on through a plane of cations, by the Pbcm structure. That moves charge the opposite way to the other two routes.", "polarisation_uC_per_cm2": {"r²SCAN+rVV10": 70.9, "r²SCAN": 73.3, "PBEsol": 70.2, "LDA": 68.7}, "steepest_slope_as_a_field_there_and_back_MV_per_cm": {"r²SCAN+rVV10": [14.4, 15.3], "r²SCAN": [15.0, 15.9], "PBEsol": [14.9, 15.8], "LDA": [15.7, 16.9]}, "r²SCAN+rVV10": {"polarisation_normal_to_the_film_uC_per_cm2": 40.9, "anions'_mean_travel_against_the_cations_A": 0.73, "effective_charge_of_an_anion_over_that_travel_e": -2.04, "images": {"charge_switched_uC_per_cm2": [0.0, 9.2, 20.2, 34.0, 51.6, 72.2, 91.0, 107.8, 121.7, 132.9, 141.7], "largest_force_left_eV_per_A": 0.03}}, "top": {"r²SCAN+rVV10": {"a_b_c_A": [5.294, 4.983, 5.01], "angles_deg": [92.0, 91.0, 90.9], "volume_per_cation_site_A3": 33.01, "by_element": {"Ti": {"coordination": 5.4, "bond_A": 1.982, "bader_charge_e": 2.33}, "Hf": {"coordination": 6.1, "bond_A": 2.12, "bader_charge_e": 2.72}, "Zr": {"coordination": 6.1, "bond_A": 2.134, "bader_charge_e": 2.68}, "O": {"coordination": 3.0, "bond_A": 2.102, "bader_charge_e": -1.34}}, "mean_anion_shifts_from_fluorite_A": {"tetragonal_along_a": 0.358, "polar_along_c": 0.632, "antipolar_along_c": 0.632}, "mean_stress_in_the_plane_GPa": 5.1}, "gap_eV": {"r²SCAN+rVV10": 3.48, "HSE06": 4.67}}}}, "easiest_uniform_route": {"r²SCAN+rVV10": "with the layers changing roles", "r²SCAN": "with the layers changing roles", "note": "r²SCAN+rVV10 counts the second band with the layers changing roles. The other methods have only the first bands."}, "r²SCAN+rVV10_structure_at_the_top_by_the_tetragonal_structure": {"cell_A": [[10.479, -0.014, -0.066], [-0.111, 10.123, -0.066], [-0.111, -0.014, 10.133]], "fractional_positions": {"Ti": "0.0062 0.0037 0.0348; 0.2536 0.4988 0.2723", "Hf": "0.9976 0.0068 0.5288; 0.0084 0.2487 0.7783; 0.9893 0.5117 0.5300; 0.9989 0.7556 0.2777; 0.2428 0.2497 0.5215; 0.2431 0.7386 0.5143; 0.5071 0.2490 0.2811; 0.4992 0.2512 0.7770; 0.4963 0.5032 0.0273; 0.4980 0.4959 0.5282; 0.5117 0.7423 0.2752; 0.7581 0.0105 0.7773; 0.7391 0.2457 0.0221; 0.7460 0.2426 0.5269; 0.7372 0.7495 0.0279", "Zr": "0.0031 0.2487 0.2687; 0.9951 0.5067 0.0289; 0.0046 0.7613 0.7842; 0.2562 0.9988 0.2723; 0.2563 0.9948 0.7670; 0.2434 0.2477 0.0268; 0.2505 0.5011 0.7683; 0.2480 0.7392 0.0236; 0.4893 0.0077 0.0237; 0.4911 0.0020 0.5232; 0.5076 0.7449 0.7713; 0.7542 0.9980 0.2710; 0.7585 0.4973 0.2779; 0.7604 0.5046 0.7794; 0.7436 0.7496 0.5314", "O": "0.1473 0.1189 0.1543; 0.0990 0.1286 0.4059; 0.1480 0.1274 0.6557; 0.0921 0.1164 0.9120; 0.0841 0.3535 0.1155; 0.1693 0.3683 0.3642; 0.0902 0.3665 0.6224; 0.1634 0.3558 0.8709; 0.1547 0.6104 0.1510; 0.0947 0.6253 0.3987; 0.1454 0.6219 0.6434; 0.1021 0.6188 0.8976; 0.0874 0.8664 0.1308; 0.1558 0.8687 0.3838; 0.0925 0.8729 0.6392; 0.1670 0.8597 0.8812; 0.3968 0.1438 0.1468; 0.3502 0.1287 0.3997; 0.3971 0.1321 0.6474; 0.3467 0.1299 0.8976; 0.3328 0.4036 0.1376; 0.4097 0.3801 0.3889; 0.3441 0.3835 0.6369; 0.4070 0.3829 0.8912; 0.4056 0.6484 0.1299; 0.3437 0.6257 0.3781; 0.3959 0.6333 0.6319; 0.3522 0.6331 0.8846; 0.3333 0.9004 0.1154; 0.4104 0.8822 0.3701; 0.3363 0.8878 0.6172; 0.4183 0.8918 0.8678; 0.6473 0.1161 0.1404; 0.6005 0.1120 0.3902; 0.6487 0.1100 0.6395; 0.5994 0.1198 0.8900; 0.5876 0.3660 0.1389; 0.6614 0.3602 0.3874; 0.5914 0.3585 0.6364; 0.6569 0.3710 0.8899; 0.6498 0.6186 0.1530; 0.5977 0.6129 0.4012; 0.6468 0.6162 0.6522; 0.6014 0.6214 0.9027; 0.5875 0.8643 0.1265; 0.6626 0.8558 0.3753; 0.5861 0.8567 0.6210; 0.6690 0.8628 0.8747; 0.9017 0.1150 0.1360; 0.8492 0.1373 0.3882; 0.8982 0.1364 0.6415; 0.8455 0.1579 0.8821; 0.8407 0.3748 0.1338; 0.9182 0.3921 0.3777; 0.8367 0.3928 0.6254; 0.9172 0.4016 0.8714; 0.9010 0.6192 0.1630; 0.8474 0.6303 0.4089; 0.8971 0.6354 0.6599; 0.8536 0.6426 0.9093; 0.8437 0.8677 0.1473; 0.9075 0.8877 0.3929; 0.8439 0.8873 0.6444; 0.9197 0.9098 0.8962"}}, "notes_on_the_results": {"doubts": ["In LDA the band with the layers changing roles settled on another way than in r²SCAN+rVV10, so its top (50.8 meV per formula unit) isn't counted as this route's barrier."]}, "run_times": ["tighter r²SCAN+rVV10 relaxations of the phases in our DFT code, 6 runs (96 atoms): 67 to 137 s each on 8 vCPUs (Intel Xeon).", "one route's r²SCAN+rVV10 relaxations and elastic bands in our DFT code, with starts and steps from PET-MAD, 4 runs (96 atoms): 696 to 2,280 s each on 8 vCPUs (AMD EPYC, Intel Xeon).", "a search for paths with PET-MAD, and its r²SCAN+rVV10 saddles in our DFT code, 2 runs (96 atoms): 1,207 to 1,459 s each on 16 vCPUs (AMD EPYC, Intel Xeon).", "r²SCAN+rVV10 single points in our DFT code, with a search for lower electronic states and Bader charges (96 atoms): 1,634 s on 8 vCPUs (AMD EPYC).", "the phases, bands and saddle relaxed again in r²SCAN, in our DFT code, with steps from PET-MAD (96 atoms): 2,160 s on 8 vCPUs (Intel Xeon).", "tighter r²SCAN relaxations of the phases in our DFT code (96 atoms): 427 s on 8 vCPUs (Intel Xeon).", "r²SCAN single points in our DFT code, with a search for lower electronic states (96 atoms): 1,244 s on 8 vCPUs (Intel Xeon).", "the phases, bands and saddle relaxed again in PBEsol, in our DFT code, with steps from PET-MAD (96 atoms): 803 s on 8 vCPUs (AMD EPYC).", "tighter PBEsol relaxations of the phases in our DFT code (96 atoms): 615 s on 8 vCPUs (Intel Xeon).", "PBEsol single points in our DFT code, with a search for lower electronic states (96 atoms): 357 s on 8 vCPUs (Intel Xeon).", "the phases, bands and saddle relaxed again in LDA, in our DFT code, with steps from PET-MAD (96 atoms): 13,718 s on 8 vCPUs (Intel Xeon).", "tighter LDA relaxations of the phases in our DFT code (96 atoms): 353 s on 8 vCPUs (Intel Xeon).", "LDA single points in our DFT code, with a search for lower electronic states (96 atoms): 476 s on 8 vCPUs (Intel Xeon).", "HSE06 single points in our DFT code, with a search for lower electronic states (96 atoms): 2,355 s on 16 vCPUs (AMD EPYC).", "r²SCAN+rVV10 single points in our DFT code, with a search for lower electronic states and Berry phases (96 atoms): 6,059 s on 8 vCPUs (Intel Xeon).", "r²SCAN single points in our DFT code, with a search for lower electronic states and Berry phases (96 atoms): 3,269 s on 8 vCPUs (Intel Xeon).", "PBEsol single points in our DFT code, with a search for lower electronic states and Berry phases (96 atoms): 1,157 s on 8 vCPUs (Intel Xeon).", "LDA single points in our DFT code, with a search for lower electronic states and Berry phases (96 atoms): 900 s on 8 vCPUs (Intel Xeon).", "r²SCAN+rVV10 single points in our DFT code, with a search for lower electronic states (96 atoms): 324 s on 8 vCPUs (Intel Xeon).", "HSE06 single points in our DFT code, with a search for lower electronic states (96 atoms): 83 s on one H100."]}